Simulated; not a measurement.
{"formula": "NiPdPtAu", "space_group": "P4mm", "property": "relaxed structure and formation energy", "method": {"name": "r²SCAN", "program": "dft", "known_error": "On magnetic metals in our tests, it missed measured formation enthalpies by 0.08 eV per atom and volumes by 2% on average. Its competing phases and elements may have used any of our builds. Put on one zero, their energies agreed within 0.13 meV per atom in nine of ten, but about one magnetic run in fifty ended in another state."}, "notes": ["A learned potential took the relaxation's first steps, and DFT finished it. No distortion of lower symmetry was looked for, except any that an order of spins or orbitals brings, so the crystal may be unstable against one.", "The values with spin–orbit coupling rest on a further run, with no atom moved and the spins started along c. All the others leave it out.", "The hull is built from a list of measured and predicted phases of these elements, in the same method. Most of those were relaxed by a learned potential and then loosely by DFT, which in a few left the potential's cell as it was.", "In our tests the cohesive energies of 22 transition metals missed by 0.4 eV per atom on average, and a compound carries its elements' errors in proportion.", "The states at the Fermi level are averaged over about 0.1 eV.", "Our list of phases has no other structure of this formula, so none was compared.", "r²SCAN can give a metal moments that are too large, or that the real one lacks, and can choose the wrong order."], "structure": {"cell": {"a": 2.801, "c": 7.478}, "sites": [["Ni", "1a", 0, 0, 0], ["Pd", "1b", 0.5, 0.5, 0.2213], ["Pt", "1b", 0.5, 0.5, 0.7824], ["Au", "1a", 0, 0, 0.4982]], "relaxed_in": "r²SCAN", "before_relaxation": {"source": "a calculated one from the Alexandria database", "space_group": "P4mm", "cell": {"a": 2.802, "c": 7.702}, "sites": [["Ni", "1a", 0, 0, 0], ["Pd", "1b", 0.5, 0.5, 0.2228], ["Pt", "1b", 0.5, 0.5, 0.7808], ["Au", "1a", 0, 0, 0.4987]]}}, "values": {"formation_energy_eV_per_atom": -0.051, "energy_above_hull_meV_per_atom": 70, "cohesive_energy_eV_per_atom": 4.52, "band_gap_eV": 0.0, "states_at_fermi_level_per_eV_per_atom": 0.67, "unenhanced_sommerfeld_coefficient_mJ_per_K2_per_mol_of_atoms": 1.58, "density_g_per_cm3": 15.77, "volume_Å3_per_atom": 14.67, "magnetic_order": "ferromagnetic", "kind_of_order_is_decided_in_this_method": true, "net_moment_μB_per_formula_unit": 1.61, "formation_energy_with_spin_orbit_eV_per_atom": -0.049, "band_gap_with_spin_orbit_eV": 0.0, "states_at_fermi_level_with_spin_orbit_per_eV_per_atom": 0.69, "dimensions_of_bonding": 3, "is_polar": true, "nearest_neighbours_Å": {"Ni–Pt": 2.56, "Ni–Pd": 2.58, "Au–Au": 2.8}, "neighbours": {"Ni": "4 Pt at 2.56 Å, 4 Pd at 2.58 Å and 4 Ni at 2.80 Å [cuboctahedron]", "Pd": "4 Ni at 2.58 Å, 4 Pd at 2.80 Å and 4 Au at 2.87 Å", "Pt": "4 Ni at 2.56 Å, 4 Pt at 2.80 Å and 4 Au at 2.91 Å", "Au": "4 Au at 2.80 Å, 4 Pd at 2.87 Å and 4 Pt at 2.91 Å [cuboctahedron]"}, "shortest_distances_of_other_pairs_Å": {"Pd–Pt": 3.28, "Ni–Au": 3.73}, "lowest_mixture_of_other_formulas": [{"formula": "PdAu", "space_group": "I4_1/amd", "share_of_atoms": 0.5, "formation_energy_eV_per_atom": -0.111, "structure_is_from": "our own calculations"}, {"formula": "NiPt", "space_group": "P4/mmm", "share_of_atoms": 0.5, "formation_energy_eV_per_atom": -0.132, "structure_is_from": "the Materials Project"}], "energy_above_that_mixture_meV_per_atom": 70}, "notes_on_the_results": {"notes": ["The formation energy is relative to ferromagnetic fcc Ni, fcc Pd (ferromagnetic in r²SCAN, unlike the real metal; the moments lower that metal by about 10 meV per Pd atom), fcc Pt and fcc Au."]}, "run_times": {"relaxation_and_ground_state": ["The learned potential PET-OMat, first guess at the structure, which DFT may not use (4 atoms): 9 s on 4 vCPUs (AMD EPYC).", "r²SCAN single point, 15 runs: from 8 s (4 atoms, 144 k-points, spin-polarised) to 61 s (16 atoms, 196 k-points, spin-polarised, light settings) on 4 vCPUs (AMD EPYC), summing to 5.2 min.", "r²SCAN single point, 4 runs (spin-polarised): from 18 s (8 atoms, 1,734 k-points) to 38 s (16 atoms, 192 k-points, light settings) on 16 vCPUs (AMD EPYC), summing to 2.0 min.", "r²SCAN relaxation (4 atoms, 845 k-points, spin-polarised, 5 steps): 28 s on 4 vCPUs (AMD EPYC).", "r²SCAN relaxation, 2 runs (spin-polarised): 24 s (8 atoms, 1,734 k-points, 4 steps) and 34 s (4 atoms, 3,468 k-points, 6 steps) on 16 vCPUs (AMD EPYC).", "r²SCAN single point with band energies (4 atoms, 3,468 k-points, bands at 333 k-points, spin-polarised): 17 s on 16 vCPUs (AMD EPYC).", "r²SCAN single point with density of states (4 atoms, 2,250 k-points, spin-polarised): 27 s on 4 vCPUs (AMD EPYC).", "r²SCAN+SOC single point with density of states (4 atoms, 2,250 k-points): 30 s on 16 vCPUs (AMD EPYC).", "Together these used 86 vCPU-minutes."]}}